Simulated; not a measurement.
{"material": "amorphous SiO₂/largely crystalline HfO₂ with an oxide layer of 50% Ba and 50% Bi", "family": "dipole layers between amorphous silica and largely crystalline hafnia", "design": {"dopant": "Ba", "codopant": "Bi", "share": 50}, "added_cations_1e14_per_cm2": {"Ba": 3.63, "Bi": 3.63}, "method": "Learned potentials made this structure. NEP89 quenched the two films, and PET-MAD relaxed them, and then, with every mass set to 25 u, melted the middle of the stack at 5000 K, held it at 3200 K for 4.5 ps, cooled it to 1400 K in 9 ps and then to 100 K, and relaxed it. r²SCAN at 500 eV (PAW, Γ point, dipole correction) then relaxed it for up to 12 steps, towards 0.12 eV/Å. Atoms tagged 0 stayed where the potentials put them, and those tagged 2 moved as one body. The undoped stacks' and crystalline oxides' values were calculated beforehand in the DFT code, with the same PAW files. A threshold shift is the vacuum step of a blank, which is the same stack with a layer of HfO₂, less this stack's.", "check_against_measurements": "This method missed its check: for six elements, differences between mean shifts were 0.32 V off, where 0.25 was allowed and predicting no change gives 0.44. That supports a large change's direction, and not its size. The other quantities are unchecked. No measured shift was compared for Ba. No measured shift was compared for Bi.", "limits": "There is no silicon channel, gate metal or fixed charge, and the layer was put at the interface by hand. The potentials have no explicit long-range electrostatics. PET-MAD's energies favour large dipoles more than r²SCAN's do, so it probably exaggerates differences between layers. The slab's free faces can set its gap. The melt's height is fixed by an assumed volume for each oxide, which the added thickness mostly repeats.", "note": "This is one small glass. Its step scatters from glass to glass by 0.6 to 1.2 V, depending on the layer, so only the mean of many is a prediction. A state's shares are as the DFT code divides it among the atoms, and another division would give other shares.", "zero_of_the_shifts": "The blank only adds HfO₂ to HfO₂, which should shift nothing, yet its vacuum step lies 0.26 ± 0.05 V from that of the stack with no layer, for an unknown cause. So the zero of these shifts is unsure by about that much, and those from the blank were mostly more negative than the measured ones.", "threshold_shift_of_all_cells_V": {"mean": -1.156, "standard_error": 0.077, "cells": 127, "mean_from_the_stack_with_no_layer": -0.893}, "r2SCAN": {"vacuum_step_hafnia_less_silica_eV": -0.151, "slab_gap_eV": 3.532, "highest_filled_state_shares": {"O": 0.91, "Si": 0.0, "Hf": 0.04, "Bi": 0.04, "Ba": 0.0}, "lowest_empty_state_shares": {"O": 0.46, "Si": 0.04, "Hf": 0.01, "Bi": 0.49, "Ba": 0.0}, "threshold_shift_V": -1.671, "largest_force_left_eV_per_angstrom": 0.1, "dopants": {"Ba": {"effective_coordination_number": 6.91, "oxygen_bond_angstrom": 2.806, "share_of_its_oxygens_on_Si": 0.52, "share_of_its_oxygens_on_Hf": 0.6}, "Bi": {"effective_coordination_number": 3.28, "oxygen_bond_angstrom": 2.127, "share_of_its_oxygens_on_Si": 0.46, "share_of_its_oxygens_on_Hf": 0.46}}, "Si_O_Si_bridges": 42, "oxygens_on_one_Si": 12, "O_O_bonds": 0}, "structure_from_the_learned_potentials": {"cell_angstrom": [10.5, 10.5, 29.0], "elements": "O O Si O O O O O O Si Si Si Si O O Si O Si O O O Si Si O O Si O O Si O O O O Si O Si Si O O Si O O O O O O O O Si O O O Si O O O O Si Si Si Si O Si Si O O O O O Si O O Hf O O Hf O Hf Hf O O O Hf Hf O O Hf O Hf O Hf O O O Hf O Hf O O O O O Hf O O O O O O O O O O O O O O O O Hf O O Hf Hf O O O Hf O O Hf Hf O O O Hf O O Hf Hf O Hf Hf Hf Bi Ba O O Ba Bi O Bi Ba O O Ba O O O O O Bi", "tags": "110010010100100011101110111010101001111001101001011001010110000100111010212121212121211122222212111112212222111211112111111211222211222212212122111111111111111111", "positions_angstrom": [[0.282, 2.635, 13.067], [4.285, 8.486, 9.632], [0.344, 5.976, 5.929], [9.718, 9.804, 5.117], [5.665, 0.206, 11.813], [4.152, 6.838, 7.615], [7.251, 0.693, 5.001], [1.106, 2.344, 10.358], [0.529, 8.757, 7.236], [7.072, 0.106, 11.07], [0.458, 9.596, 8.608], [3.5, 6.407, 6.188], [4.12, 3.62, 11.927], [6.832, 5.11, 6.479], [0.654, 3.058, 7.66], [5.507, 4.121, 6.347], [7.943, 1.447, 11.455], [9.144, 8.386, 11.072], [8.15, 5.701, 8.825], [6.113, 8.684, 7.621], [4.207, 3.425, 10.26], [5.544, 3.778, 9.425], [7.702, 5.547, 10.339], [4.323, 5.068, 5.732], [10.132, 8.343, 12.308], [2.924, 8.856, 10.479], [3.783, 5.221, 12.061], [5.189, 3.599, 7.855], [0.32, 2.095, 8.954], [5.562, 2.706, 5.475], [5.416, 3.056, 12.612], [8.28, 10.356, 7.205], [7.888, 9.323, 11.604], [6.818, 10.139, 7.888], [4.544, 0.043, 5.085], [4.327, 10.351, 12.637], [0.527, 2.729, 14.717], [4.48, 8.872, 13.386], [9.743, 9.006, 9.634], [5.759, 1.071, 5.638], [3.595, 9.379, 7.236], [2.733, 2.86, 12.315], [6.739, 2.72, 9.585], [9.48, 6.137, 6.858], [3.655, 0.767, 13.716], [8.721, 3.647, 7.209], [3.735, 7.748, 5.226], [1.801, 9.252, 9.424], [0.486, 8.895, 5.602], [9.282, 2.247, 9.396], [0.998, 4.726, 11.526], [1.92, 6.02, 6.406], [4.563, 8.34, 8.04], [8.335, 4.182, 11.034], [1.916, 9.595, 5.157], [6.093, 5.202, 10.113], [0.292, 7.362, 5.032], [4.94, 9.05, 14.97], [8.114, 2.671, 10.41], [8.717, 0.44, 5.733], [3.476, 9.358, 5.607], [0.119, 4.393, 5.45], [10.071, 3.192, 6.444], [1.228, 3.141, 11.806], [9.642, 1.796, 5.732], [0.574, 0.648, 8.232], [2.438, 7.603, 11.381], [3.161, 10.087, 11.488], [7.239, 5.583, 15.579], [8.234, 5.179, 7.346], [6.913, 10.399, 9.473], [5.866, 0.78, 7.235], [6.678, 5.832, 22.472], [4.404, 9.489, 18.89], [4.929, 6.945, 22.181], [3.1, 8.246, 17.567], [6.677, 4.459, 23.944], [5.3, 4.343, 19.714], [1.431, 3.168, 23.572], [10.145, 6.197, 20.368], [3.18, 4.459, 23.943], [2.418, 8.214, 19.696], [8.43, 8.418, 23.568], [5.297, 5.916, 16.29], [1.432, 9.674, 21.985], [8.866, 1.542, 18.052], [8.496, 1.985, 19.99], [10.082, 3.161, 20.061], [3.178, 5.832, 22.469], [3.179, 9.709, 23.944], [10.179, 0.585, 22.468], [10.179, 4.462, 23.945], [3.18, 2.018, 23.999], [6.68, 7.268, 23.997], [1.26, 9.969, 19.697], [1.431, 4.423, 21.988], [10.296, 8.109, 17.24], [9.569, 9.781, 16.24], [1.249, 1.456, 18.427], [4.848, 4.519, 14.919], [5.748, 7.727, 15.4], [8.428, 4.423, 21.989], [8.43, 3.168, 23.572], [0.267, 7.311, 15.356], [10.179, 2.02, 23.996], [3.178, 7.268, 23.994], [4.929, 1.697, 22.181], [10.179, 7.271, 23.996], [6.679, 0.794, 20.359], [2.854, 0.628, 20.382], [6.06, 10.225, 14.966], [8.428, 9.673, 21.984], [8.711, 7.036, 17.934], [10.048, 8.747, 19.3], [5.182, 1.285, 17.713], [10.214, 0.59, 20.436], [8.429, 6.948, 22.18], [3.508, 5.904, 20.372], [7.038, 3.333, 19.657], [10.465, 0.968, 16.926], [4.674, 7.088, 18.128], [5.532, 4.622, 17.786], [4.802, 0.9, 19.584], [6.679, 0.582, 22.471], [6.453, 6.046, 20.323], [3.934, 2.83, 19.736], [10.178, 9.711, 23.938], [1.43, 8.418, 23.568], [4.929, 9.67, 21.987], [1.431, 1.7, 22.181], [8.541, 7.558, 19.877], [1.528, 2.775, 19.934], [4.93, 4.421, 21.986], [6.68, 2.018, 23.997], [6.68, 9.709, 23.943], [4.93, 8.416, 23.57], [1.706, 4.405, 18.938], [8.429, 1.699, 22.18], [3.179, 0.582, 22.472], [1.564, 6.234, 19.675], [1.429, 6.948, 22.179], [5.024, 7.79, 19.983], [10.178, 5.834, 22.472], [4.93, 3.167, 23.57], [2.546, 5.731, 10.474], [8.139, 7.843, 14.33], [6.739, 2.457, 15.786], [8.278, 6.898, 11.034], [1.442, 9.641, 13.779], [6.926, 0.606, 16.736], [1.458, 4.009, 15.097], [1.882, 6.047, 14.58], [8.415, 4.362, 17.53], [1.371, 6.94, 17.806], [3.639, 9.326, 15.916], [3.797, 2.255, 15.765], [1.341, 9.591, 17.576], [6.83, 8.519, 19.846], [3.254, 6.595, 16.034], [9.751, 2.637, 15.719], [1.24, 1.338, 15.259], [6.757, 3.83, 14.198]]}, "structure_after_r2SCAN": {"cell_angstrom": [10.5, 10.5, 29.0], "elements": "O O Si O O O O O O Si Si Si Si O O Si O Si O O O Si Si O O Si O O Si O O O O Si O Si Si O O Si O O O O O O O O Si O O O Si O O O O Si Si Si Si O Si Si O O O O O Si O O Hf O O Hf O Hf Hf O O O Hf Hf O O Hf O Hf O Hf O O O Hf O Hf O O O O O Hf O O O O O O O O O O O O O O O O Hf O O Hf Hf O O O Hf O O Hf Hf O O O Hf O O Hf Hf O Hf Hf Hf Bi Ba O O Ba Bi O Bi Ba O O Ba O O O O O Bi", "tags": "110010010100100011101110111010101001111001101001011001010110000100111010212121212121211122222212111112212222111211112111111211222211222212212122111111111111111111", "positions_angstrom": [[0.456, 2.341, 12.949], [4.288, 8.498, 9.62], [0.344, 5.976, 5.929], [9.718, 9.804, 5.117], [5.726, 0.112, 11.735], [4.152, 6.838, 7.615], [7.251, 0.693, 5.001], [1.291, 2.242, 10.281], [0.529, 8.757, 7.236], [7.151, 0.079, 11.054], [0.458, 9.596, 8.608], [3.5, 6.407, 6.188], [4.254, 3.525, 11.856], [6.832, 5.11, 6.479], [0.654, 3.058, 7.66], [5.507, 4.121, 6.347], [7.969, 1.453, 11.431], [9.189, 8.343, 11.032], [8.177, 5.685, 8.827], [6.113, 8.684, 7.621], [4.183, 3.428, 10.168], [5.57, 3.757, 9.411], [7.68, 5.546, 10.33], [4.323, 5.068, 5.732], [10.226, 8.161, 12.205], [2.934, 8.849, 10.487], [3.882, 5.117, 12.066], [5.189, 3.599, 7.855], [0.38, 2.089, 8.956], [5.562, 2.706, 5.475], [5.686, 2.988, 12.19], [8.28, 10.356, 7.205], [8.025, 9.346, 11.585], [6.818, 10.139, 7.888], [4.544, 0.043, 5.085], [4.451, 10.218, 12.629], [0.73, 2.229, 14.586], [4.581, 8.64, 13.138], [9.749, 8.967, 9.582], [5.759, 1.071, 5.638], [3.595, 9.379, 7.236], [2.92, 2.702, 12.297], [6.814, 2.742, 9.498], [9.48, 6.137, 6.858], [4.03, 0.599, 13.835], [8.721, 3.647, 7.209], [3.735, 7.748, 5.226], [1.797, 9.263, 9.446], [0.486, 8.895, 5.602], [9.377, 2.315, 9.465], [1.142, 4.545, 11.544], [1.92, 6.02, 6.406], [4.563, 8.34, 8.04], [8.321, 4.202, 11.045], [1.916, 9.595, 5.157], [6.085, 5.204, 10.063], [0.292, 7.362, 5.032], [5.25, 8.436, 14.634], [8.137, 2.692, 10.41], [8.717, 0.44, 5.733], [3.476, 9.358, 5.607], [0.119, 4.393, 5.45], [10.071, 3.192, 6.444], [1.411, 2.95, 11.762], [9.642, 1.796, 5.732], [0.574, 0.648, 8.232], [2.478, 7.548, 11.346], [3.194, 10.049, 11.533], [7.521, 4.969, 15.39], [8.234, 5.179, 7.346], [6.978, 10.394, 9.455], [5.866, 0.78, 7.235], [7.075, 4.99, 22.164], [4.842, 8.758, 18.645], [5.326, 6.104, 21.873], [3.505, 7.575, 17.314], [7.074, 3.617, 23.636], [5.58, 3.611, 19.396], [1.828, 2.327, 23.264], [10.53, 5.404, 20.071], [3.577, 3.618, 23.635], [2.878, 7.441, 19.428], [8.826, 7.577, 23.26], [5.587, 5.301, 16.008], [1.829, 8.832, 21.677], [9.18, 0.876, 17.816], [8.818, 1.313, 19.741], [10.442, 2.441, 19.786], [3.575, 4.99, 22.162], [3.576, 8.867, 23.636], [10.576, -0.256, 22.16], [10.576, 3.62, 23.637], [3.576, 1.177, 23.691], [7.076, 6.427, 23.689], [1.671, 9.208, 19.441], [1.828, 3.581, 21.68], [10.662, 7.432, 17.03], [9.971, 9.135, 16.027], [1.648, 0.807, 18.1], [5.066, 3.919, 14.663], [5.889, 6.966, 14.778], [8.824, 3.582, 21.681], [8.826, 2.326, 23.264], [0.544, 6.705, 15.125], [10.576, 1.178, 23.688], [3.575, 6.426, 23.687], [5.326, 0.855, 21.874], [10.576, 6.43, 23.688], [7.096, 0.022, 20.072], [3.269, -0.169, 20.093], [6.547, 9.409, 14.688], [8.824, 8.831, 21.676], [9.066, 6.382, 17.696], [10.484, 7.977, 19.112], [5.568, 0.545, 17.456], [10.651, -0.134, 20.126], [8.826, 6.106, 21.872], [3.914, 5.096, 20.05], [7.337, 2.592, 19.33], [10.774, 0.356, 16.707], [5.133, 6.43, 17.81], [5.672, 3.88, 17.458], [5.214, 0.142, 19.321], [7.076, -0.259, 22.164], [6.817, 5.252, 20.013], [4.274, 2.054, 19.421], [10.575, 8.87, 23.63], [1.827, 7.577, 23.26], [5.326, 8.828, 21.679], [1.828, 0.858, 21.873], [8.945, 6.835, 19.672], [1.868, 2.043, 19.67], [5.327, 3.579, 21.678], [7.077, 1.177, 23.69], [7.077, 8.868, 23.635], [5.326, 7.574, 23.262], [2.082, 3.666, 18.651], [8.826, 0.858, 21.872], [3.576, -0.259, 22.164], [1.944, 5.498, 19.382], [1.826, 6.107, 21.872], [5.425, 7.04, 19.722], [10.575, 4.992, 22.164], [5.327, 2.326, 23.262], [2.635, 5.645, 10.482], [8.419, 7.297, 14.175], [6.868, 1.848, 15.488], [8.237, 6.902, 11.012], [1.703, 9.031, 13.776], [7.273, 0.045, 16.378], [1.625, 3.491, 15.1], [2.147, 5.434, 14.409], [8.728, 3.734, 17.318], [1.713, 6.235, 17.552], [4.068, 8.701, 15.72], [3.943, 1.933, 16.036], [1.749, 8.877, 17.35], [7.225, 7.752, 19.652], [3.552, 5.985, 15.833], [9.937, 2.037, 15.545], [1.464, 0.821, 15.024], [6.993, 3.262, 13.966]]}, "run_times": ["melt and quench of 2 cells with the learned potential PET-MAD, 64 runs (162 atoms): 2,281 to 5,493 s each on 4 vCPUs (AMD EPYC, Intel Xeon).", "r²SCAN relaxation, 128 runs (162 atoms): 98 to 1,058 s each on 16 vCPUs (AMD EPYC, Intel Xeon).", "HSE06 single point, 4 runs (162 atoms): 398 to 1,083 s each on 16 vCPUs (AMD EPYC, Intel Xeon)."]}